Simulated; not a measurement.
{"formula": "Ba2BiTaO6", "space_group": "Fm-3m", "property": "Seebeck coefficient against doping and temperature", "of": {"carriers": "electrons"}, "method": {"name": "Boltzmann equation at a constant relaxation time, on r²SCAN's bands with spin–orbit coupling", "program": "The DFT code and BoltzTraP2 26.3.1", "known_error": "In our only tests with gaps over 1 eV in r²SCAN, on three oxides and TiCoSb, whose gaps reach 2.2 eV, it fell short of all 14 measured coefficients, typically by a third."}, "notes": ["BoltzTraP2 interpolated the bands from 58 k-points that symmetry leaves distinct, and misses further points near the edges by about 1 meV.", "Each mass is that of one parabolic band with as many electrons and the same conductivity or Seebeck coefficient.", "While one sign of carrier conducts, the coefficient depends on how the relaxation time changes with energy, and not on its length. The second set of values has scattering in proportion to the density of states, which in doped crystals missed measurements by more, nearly always falling short, and sometimes had the wrong sign.", "The highest power factor is sought among the dopings of 10¹⁷ to 10²¹ per cm³ that give the coefficient the carriers' own sign, and leave the Fermi level within 0.5 eV of the gap.", "Doping only moves the Fermi level in the static crystal's bands, which is crude at 10²¹ per cm³. Phonon drag and polarons are left out, and whether the crystal can be so doped or so heated isn't calculated.", "The remaining notes are on the crystal's structure and ground state.", "A real form can lie above another if it is made at high pressure or temperature. DFT can also misrank two forms, as r²SCAN puts rutile above anatase, and hcp Co above bcc.", "With spin–orbit coupling a gap in r²SCAN is usually too narrow, so it needn't be nearer the real one than the gap without."], "caution": "The crystal's structure or ground state is in some doubt; see the notes after the results.", "values": {"net_doping_per_cm3": [1e+18, 1e+19, 1e+20, 1e+21], "seebeck_coefficient_microvolt_per_K": {"300 K": [-541, -344, -163, -55], "600 K": [-643, -446, -254, -103], "900 K": [-704, -506, -311, -137]}, "seebeck_coefficient_with_scattering_by_density_of_states_microvolt_per_K": {"300 K": [-480, -285, -110, -6], "600 K": [-573, -375, -184, -37], "900 K": [-631, -433, -238, -74]}, "conductivity_over_relaxation_time_1e18_per_ohm_m_s": {"300 K": [0.05, 0.49, 4.7, 35], "600 K": [0.042, 0.42, 4.1, 32], "900 K": [0.035, 0.35, 3.4, 28]}, "fermi_level_above_the_conduction_band_bottom_eV": {"300 K": [-0.1, -0.04, 0.04, 0.2], "600 K": [-0.26, -0.14, -0.01, 0.17], "900 K": [-0.45, -0.27, -0.08, 0.14]}, "conductivity_mass_in_electron_masses": {"300 K": [0.57, 0.57, 0.6, 0.81], "600 K": [0.67, 0.67, 0.69, 0.88], "900 K": [0.8, 0.8, 0.82, 0.99]}, "seebeck_mass_in_electron_masses": {"300 K": [1.4, 1.4, 1.5, 1.8], "600 K": [1.6, 1.6, 1.6, 1.9], "900 K": [1.7, 1.7, 1.7, 1.8]}, "highest_power_factor_over_relaxation_time_1e10_W_per_m_K2_s": {"300 K": 13, "600 K": 36, "900 K": 55}, "doping_at_that_power_factor_per_cm3": {"300 K": 2e+20, "600 K": 5e+20, "900 K": 7e+20}, "seebeck_coefficient_at_that_power_factor_microvolt_per_K": {"300 K": -131, "600 K": -136, "900 K": -160}, "gap_of_these_bands_eV": 2.31}, "structure": {"cell": {"a": 8.605}, "sites": [["Ba", "8c", 0.25, 0.25, 0.25], ["Bi", "4a", 0, 0, 0], ["Ta", "4b", 0.5, 0.5, 0.5], ["O", "24e", 0.2692, 0, 0]], "relaxed_in": "r²SCAN", "starting_structure": "a calculated one from the Materials Project"}, "ground_state": {"method": "r²SCAN", "program": "dft", "energy_above_hull_meV_per_atom": 25, "magnetic_order": "none"}, "notes_on_the_results": {"notes": ["The bands have a gap of 2.31 eV, against a gap of 3.00 eV without spin–orbit coupling.", "Within 0.3 eV of their bottom, the conduction bands have minima at L (4 valleys). Valleys with a barrier of under 15 meV between them count as one.", "The remaining notes are on the crystal's structure and ground state.", "Another structure of this formula, one from the Materials Project in space group C2/m, lies 15 meV per atom below the crystal.", "Without spin–orbit coupling, a wide gap in r²SCAN of an oxide of Bi is typically within about 10% of the measured edge of absorption."]}, "run_times": {"this_property": ["r²SCAN+SOC single point with band energies (10 atoms, 4×4×4 k-mesh, bands at 16 k-points): 16 s on 4 vCPUs (AMD EPYC).", "r²SCAN+SOC single point with band energies, 2 runs (10 atoms, 4×4×4 k-mesh): 7 s (bands at 22 k-points) and 11 s (bands at 40 k-points) on 16 vCPUs (AMD EPYC).", "BoltzTraP2, band interpolation and Boltzmann transport (10 atoms, 6 bands, 58 irreducible k-points): 5 s on 4 vCPUs (AMD EPYC).", "BoltzTraP2, band interpolation and search for valleys (10 atoms, 6 bands, 58 irreducible k-points): 3 s on 4 vCPUs (AMD EPYC).", "Together these used 6.4 vCPU-minutes."]}}